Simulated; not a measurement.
{"formula": "Ba2AgAl2", "space_group": "C2/c", "property": "orbital make-up of the electronic states", "method": {"name": "r²SCAN, with Löwdin's projections of the states", "program": "our DFT code", "known_error": "In our tests on 61 crystals, our DFT code and VASP agreed within 0.05 eV on a centre and 1 point on a share nine times in ten, but another choice of orbitals often changes a share by 10 to 60% of itself, and typically moves a centre by 0.1 eV, or by 0.3 for an early metal's d and 0.7 for a metal's p."}, "notes": ["Our DFT code projects the states on free atoms' orbitals, made orthogonal by Löwdin's method, and our own script averages over energy, so counts and shares are approximate.", "A shell's centre is the mean energy of the middle 80% of its filled states, over all its element's atoms, and its marks are the means around their 10% and 90% points. Its count includes its share of the bonds, so a formally empty shell has one too.", "Energies are from the Fermi level, and states are counted down to −12 eV, or −17 for Ba 5p and Al 3p. A shell may have gaps between its marks, so its centre is a mean and needn't be a level. Weight in a distant band can pull a mark far out, and the centre too.", "Densities of states are of both spins, and are converged to about 5%, except beside narrow peaks and in dips. Those at the Fermi level are averaged over about 0.1 eV, so beside a steep edge they take in its tail.", "The rest of the states lies in shells that aren't named, such as most elements' outer s, or in no orbital, as between the atoms. Most metals' empty p shells aren't projected on, so their neighbours' counts and shares take in part of that weight.", "The empty d shell of Ba is projected on for the shares, and not for the counts.", "The d shell of Ba is wide enough to take in part of the neighbours' states, so its weight at the Fermi level can be too high.", "These states are calculated without spin–orbit coupling, which would split Ba 5p."], "structure": {"cell": {"a": 11.526, "b": 7.704, "c": 7.697, "beta": 112.97}, "sites": [["Ba", "8f", 0.1917, 0.0156, 0.4801], ["Ag", "4e", 0, 0.6605, 0.25], ["Al", "8f", 0.0435, 0.3523, 0.11]], "relaxed_in": "r²SCAN", "starting_structure": "a calculated one from the Alexandria database"}, "values": {"filled_shells": {"Ba 5p": {"electrons_per_atom": 6.0, "centre_eV": -14.25, "lower_mark_eV": -14.7, "upper_mark_eV": -14.0}, "Ag 4d": {"electrons_per_atom": 9.8, "centre_eV": -5.21, "lower_mark_eV": -6.0, "upper_mark_eV": -4.6}, "Al 3p": {"electrons_per_atom": 2.9, "centre_eV": -1.89, "lower_mark_eV": -6.0, "upper_mark_eV": -0.4}}, "states_at_the_fermi_level_per_eV_per_atom": 0.54, "mean_states_per_eV_per_atom_in_ranges_from_the_fermi_level": {"−1.5 to 0 eV": 0.63, "−0.3 to 0 eV": 0.59, "0 to 0.3 eV": 0.5, "0 to 1.5 eV": 0.71}, "shares_at_the_fermi_level_percent": {"Ba 5d": 50, "Al 3p": 35, "Ag 4d": 1, "the rest": 13}, "states_at_the_fermi_level_per_eV_per_atom_of_its_element": {"Ba 5d": 0.68, "Ag 4d": 0.04, "Al 3p": 0.48}}, "ground_state": {"method": "r²SCAN", "program": "our DFT code", "energy_above_hull_meV_per_atom": 67, "magnetic_order": "none"}, "notes_on_the_results": {"notes": ["Within 1.5 eV of the Fermi level the density of states, per eV and atom and averaged over about 0.1 eV, is highest (1.05) at −0.65 eV. It stays above half of that from −1.28 to −0.48 eV. Within 1.5 eV of the Fermi level it is lowest (0.37) at +0.40 eV."]}, "run_times": {"this_property": ["Our DFT code, r²SCAN single point with density of states, 2 runs (10 atoms, 180 k-points, 1,210-point k-mesh for the density of states): 30 to 40 s each on 16 vCPUs (AMD EPYC).", "Of these, the runs added for the analysis of the shells (methods run: r²SCAN) used 11 vCPU-minutes.", "Of these, the runs added for the analysis of the Fermi level (methods run: r²SCAN) used 8.0 vCPU-minutes.", "A calculation may also rest on runs that weren't added for it."]}}